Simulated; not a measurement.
{"formula": "SrCuCoF6", "space_group": "C2", "property": "refractive index and optical absorption", "method": {"name": "r²SCAN+U by independent particles, moved to HSE06's gap, without excitons, local fields, phonons or spin–orbit coupling", "program": "dft", "known_error": "We have no test on magnets, and in our tests on 54 other crystals with direct gaps over 1.2 eV, it missed the refractive index measured below the gap by 3% on average."}, "notes": ["The onsets share the error of HSE06's gap. In our tests on 44 magnetic insulators of 3d metals, HSE06 missed the measured gap, mostly an edge of absorption, by 0.7 eV on average, and was usually too wide.", "The remaining notes are on the crystal's structure and ground state.", "r²SCAN+U can choose the wrong magnetic order, or give one to a crystal that really has none."], "caution": "Some of these results are doubtful; see the notes after them.", "values": {"refractive_index_at_long_wavelengths": 1.47, "electronic_permittivity": 2.17, "refractive_index_at_589_nm": 1.49, "refractive_index_at_589_nm_by_polarisation": {"at 29° from c": 1.46, "at 31° from a": 1.5, "along b": 1.5}, "birefringence_at_long_wavelengths": 0.043, "birefringence_at_589_nm": 0.048, "abbe_number": 52, "onset_of_direct_absorption_at_1_per_μm_eV": 3.56, "onset_above_band_gap_eV": 0.03, "onset_of_direct_absorption_at_10_per_μm_eV": 7.1, "direct_absorption_at_589_nm_per_μm": 0, "efficiency_of_an_ideal_solar_cell_0.5_μm_thick_by_direct_absorption_percent": 0.6}, "structure": {"cell": {"a": 5.507, "b": 8.934, "c": 5.215, "beta": 92.59}, "sites": [["Sr", "2a", 0, 0, 0], ["Cu", "2b", 0, 0.3243, 0.5], ["Co", "2b", 0, 0.6647, 0.5], ["F", "4c", 0.1437, 0.4845, 0.7025], ["F", "4c", 0.1693, 0.8066, 0.7412], ["F", "4c", 0.178, 0.1738, 0.6942]], "relaxed_in": "r²SCAN+U (U = 2.3 eV on Co)", "starting_structure": "a calculated one from the Alexandria database"}, "ground_state": {"method": "r²SCAN+U", "program": "dft", "energy_above_hull_meV_per_atom": 47, "magnetic_order": "antiferromagnetic"}, "notes_on_the_results": {"notes": ["Every transition is moved up by 2.12 eV, which makes the least direct gap 3.54 eV, as in HSE06. That is also its band gap, to within 0.02 eV.", "The transition across r²SCAN+U's least direct gap is forbidden or nearly so: its Kane energy 2|p|²/m is under 0.01 eV. No transition at that point up to 3.0 eV higher has a mean Kane energy of 1 eV.", "Some polarisation reaches 1 per μm at 3.54 eV, but from 5.36 to 5.93 eV none does, and only at 6.96 eV do they all. The first polarisation lies nearly perpendicular to the bc plane and the last at 36° from a, 41° apart. In between, the strongest absorption falls back to 0.00 per μm, at 4.11 eV.", "Up to 11 eV, the mean ε₂, smoothed, has 5 peaks, of which the lowest in energy and the most prominent are 0.33 at 3.9 eV, 0.81 at 7.3 eV, 0.71 at 8.6 eV and 1.4 at 10.7 eV.", "The shift exceeds the gap that it corrects, so the strength of the absorption near the edge is uncertain. Where that absorption is strong, the index is uncertain too, even at long wavelengths. In a magnet one shift for all transitions is crude, and those within an ion's own shell, which colour many such crystals, are missing.", "A weaker band lies below the main absorption, and the onset at 1 per μm may be either's.", "The remaining notes are on the crystal's structure and ground state.", "The crystal's relaxation began in space group P312 with 9 atoms in the primitive cell, and didn't keep that symmetry.", "The crystal has moments on Cu, which has no U, and in our tests on such compounds the gap in r²SCAN+U was typically a third of HSE06's."]}, "run_times": {"this_property": ["HSE06 single point (18 atoms, 32 k-points, spin-polarised): 48 s on 16 vCPUs (AMD EPYC).", "r²SCAN+U single point with independent-particle optics, 2 runs (18 atoms, 150 k-points, spin-polarised): 1.7 min (1 k-point for the optics, 44 empty bands) and 17 min (75 empty bands) on 16 vCPUs (AMD EPYC).", "Together these used 5.1 vCPU-hours."]}}